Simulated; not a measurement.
{"formula": "Li2Sr4Si4ON8", "space_group": "P4/mnc", "property": "refractive index and optical absorption", "method": {"name": "r²SCAN by independent particles, moved to HSE06's gap, without excitons, local fields, phonons or spin–orbit coupling", "program": "dft", "known_error": "In our tests on 54 crystals with direct gaps over 1.2 eV, it missed the refractive index measured below the gap by 3% on average, while Abbe numbers were about a quarter too high, and absorption near the edge was often only half the measured."}, "notes": ["The onsets share the error of HSE06's gap. In our tests on 150 semiconductors to which it gave 1 to 4 eV, HSE06 missed the measured gap by 0.3 eV on average, and was up to about 1 eV too narrow in ionic ones.", "The remaining notes are on the crystal's structure and ground state.", "The gap in r²SCAN is typically 20 to 30% too narrow, by our tests."], "structure": {"cell": {"a": 9.322, "c": 5.567}, "sites": [["Li", "4e", 0, 0, 0.3171], ["Sr", "8h", 0.0551, 0.2654, 0], ["Si", "8h", 0.2697, 0.6207, 0], ["O", "2a", 0, 0, 0], ["N", "8g", 0.1751, 0.6751, 0.25], ["N", "8h", 0.296, 0.4377, 0]], "relaxed_in": "r²SCAN", "starting_structure": "a calculated one from the Open Quantum Materials Database"}, "values": {"refractive_index_at_long_wavelengths": 2.03, "electronic_permittivity": 4.11, "refractive_index_at_589_nm": 2.07, "refractive_index_at_589_nm_by_polarisation": {"across c": 2.08, "along c": 2.06}, "birefringence_at_long_wavelengths": 0.013, "birefringence_at_589_nm": 0.015, "abbe_number": 31, "onset_of_direct_absorption_at_1_per_μm_eV": 4.59, "onset_above_band_gap_eV": 0.92, "onset_of_direct_absorption_at_10_per_μm_eV": 5.41, "direct_absorption_at_589_nm_per_μm": 0, "efficiency_of_an_ideal_solar_cell_0.5_μm_thick_by_direct_absorption_percent": 0.0}, "ground_state": {"method": "r²SCAN", "program": "dft", "energy_above_hull_meV_per_atom": 0, "magnetic_order": "none"}, "notes_on_the_results": {"notes": ["Every transition is moved up by 0.79 eV, which makes the least direct gap 3.66 eV, as in HSE06. That is also its band gap.", "The transition across r²SCAN's least direct gap, at Γ, is forbidden or nearly so: its Kane energy 2|p|²/m is under 0.01 eV. The first transition at that point whose mean Kane energy is 1 eV or more lies 1.60 eV higher.", "Direct absorption that is under 1 per μm, but can still matter in a thick piece, begins at the least direct gap of 3.66 eV.", "Some polarisation reaches 1 per μm at 4.58 eV, and at 4.84 eV all of them do, a spread of 0.26 eV. By axis, it is first reached at 4.58 eV across c and 4.84 eV along c.", "Up to 11 eV, the mean ε₂, smoothed by 0.1 eV, has peaks of 4.2 at 6.6 eV and 5.2 at 9.7 eV."]}, "run_times": {"this_property": ["HSE06 single point with band energies (38 atoms, 36 k-points, bands at 4 k-points): 63 s on 16 vCPUs (Intel Xeon).", "r²SCAN single point with independent-particle optics (38 atoms, 45 k-points, 255 bands, k·p interpolation between the k-points): 82 s on 4 vCPUs (AMD EPYC).", "r²SCAN single point with independent-particle optics (38 atoms, 45 k-points, 1 k-point for the optics, 98 empty bands): 22 s on 4 vCPUs (AMD EPYC).", "Together these used 24 vCPU-minutes."]}}